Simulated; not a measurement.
{"formula": "IrS2", "space_group": "Pnma", "property": "relaxed structure and ground state", "method": {"name": "vdW-DF2", "program": "VASP 6.6.1", "in_general": "The crystal is relaxed with density functional theory in VASP, a plane-wave PAW code, using vdW-DF2, a nonlocal van der Waals functional, with spin. DFT starts from a learned potential's guess (PET-MAD or PET-OMat) where that lies near the starting structure, and from the starting structure too where the guess goes far. A few collinear magnetic orders are tried wherever a moment survives, and the relaxation keeps the starting symmetry unless such an order lowers it. All this is at 0 K, for perfectly ordered crystals, without zero-point energy, spin–orbit coupling or a Hubbard U. VASP gives the energies, forces and stresses, and our own optimiser moves the atoms and the cell, with the stress corrected for the finite cutoff."}, "values": {"volume_Å3_per_atom": 18.81, "density_g_per_cm3": 7.54, "formation_energy_eV_per_atom": -0.428, "band_gap_eV": 0.24, "least_direct_gap_eV": 0.41, "magnetic_order": "none"}, "structure": {"cell": {"a": 20.809, "b": 3.694, "c": 5.871}, "sites": [["Ir", "4c", 0.0763, 0.25, 0.0736], ["Ir", "4c", 0.3049, 0.25, 0.0598], ["S", "4c", 0.123, 0.25, 0.4518], ["S", "4c", 0.2615, 0.25, 0.6868], ["S", "4c", 0.3619, 0.25, 0.4324], ["S", "4c", 0.4917, 0.25, 0.7234]], "relaxed_in": "vdW-DF2", "starting_structure": "a measured one from the Crystallography Open Database", "before_relaxation": {"space_group": "Pnma", "cell": {"a": 19.791, "b": 3.567, "c": 5.624}, "sites": [["Ir", "4c", 0.0769, 0.25, 0.076], ["Ir", "4c", 0.3038, 0.25, 0.0599], ["S", "4c", 0.1247, 0.25, 0.4531], ["S", "4c", 0.2631, 0.25, 0.672], ["S", "4c", 0.3585, 0.25, 0.4388], ["S", "4c", 0.4908, 0.25, 0.727]]}}, "measured": ["Measured at an unlisted temperature: a = 19.791 Å, b = 3.567 Å and c = 5.624 Å (Jobic et al., Journal of Solid State Chemistry 89, 315, 1990; COD 1538595). The relaxed volume is 13.7% larger. In the measured cell, the relaxed fractional coordinates put every atom within 0.09 Å of its measured place. One S atom's nearest S in the measured crystal lies at 2.30 Å, and in the relaxed one those two lie 2.57 Å apart. Either the calculation or the measurement may be at fault, since published coordinates are often much less sure than the cell."], "notes_on_the_results": {"notes": ["Relaxed IrS₂: space group Pnma, 24 atoms in the primitive cell, 18.81 Å³ per atom, 7.54 g/cm³", "Neighbours: Ir1 has 6 S at 2.40 to 2.49 Å [IrS₆ octahedron, angles 81 to 101°]. Ir2 has 6 S at 2.37 to 2.49 Å [IrS₆ octahedron, angles 82 to 99°]. S1 has 3 Ir (1 at 2.42 and 2 at 2.46 Å). S2 has 3 Ir (1 at 2.37 and 2 at 2.42 Å) and 1 S at 2.57 Å. S3 has 3 Ir (2 at 2.40 and 1 at 2.49 Å) and 1 S at 2.57 Å. S4 has 3 Ir (1 at 2.48 and 2 at 2.49 Å). The shortest Ir–Ir distance is 3.69 Å.", "Formation energy: −0.428 eV per atom, from fcc Ir (space group Fm-3m) and orthorhombic S₈ (space group Fddd).", "Magnetism: no moments survive from a start with parallel spins.", "Band gap (vdW-DF2): 0.24 eV, indirect, from a point near k = (0.06, 0.16, 0.14) to the zone-boundary point k = (0, 0.5, 0.5). The least direct gap is 0.41 eV, at a point near k = (0, 0, 0.06). Here k is in the reciprocal axes of the conventional cell."]}, "run_times": {"this_calculation": ["VASP, vdW-DF2 single point, 3 runs (24 atoms): from 67 s (48 k-points) to 3.2 min (96 k-points) on 32 vCPUs (AMD EPYC), summing to 6.0 min.", "The learned potential PET-OMat, finite-difference Hessian to precondition DFT's relaxation (24 atoms): 8 s on 4 vCPUs (AMD EPYC).", "VASP, vdW-DF2 relaxation (24 atoms, 24 k-points, 5 steps): 3.1 min on 32 vCPUs (AMD EPYC).", "VASP, vdW-DF2 single point with band energies (24 atoms, 48 k-points, bands at 134 k-points): 4.1 min on 32 vCPUs (AMD EPYC).", "Together these used 7.1 vCPU-hours."]}}